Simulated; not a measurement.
{"formula": "Sr3RhIn3Sn2", "space_group": "P-62m", "property": "Bader charges", "method": {"name": "r²SCAN, with Bader's analysis of the density", "program": "our DFT code", "known_error": "In our tests on over 100 crystals, our DFT code's and VASP's mean charges of an element differed by 0.01 e in the median, and by about 0.3 e at most, in perchlorates, where our DFT code's match a calculation with all the electrons."}, "notes": ["A Bader charge is not an oxidation state: in a salt it's usually smaller, and in an alloy it also counts how the atoms share the space.", "Our own script averages the atoms' charges, and gives any maximum of the density on a bond between two like atoms of a non-metal or metalloid to those atoms.", "Electrons between the atoms, as in an electride, count as an atom's unless the density has a maximum there.", "The values leave out spin–orbit coupling."], "structure": {"cell": {"a": 7.746, "c": 4.785}, "sites": [["Sr", "3f", 0.4001, 0, 0], ["Rh", "1a", 0, 0, 0], ["In", "3g", 0.7733, 0, 0.5], ["Sn", "2d", "1/3", "2/3", 0.5]], "relaxed_in": "r²SCAN", "starting_structure": "a calculated one from the Alexandria database"}, "values": {"mean_charges_e": {"Sr": 1.32, "Rh": -1.15, "In": -0.12, "Sn": -1.24}, "mean_basin_volumes_Å3": {"Sr": 20.1, "Rh": 27.7, "In": 27.6, "Sn": 39.0}}, "ground_state": {"method": "r²SCAN", "program": "our DFT code", "energy_above_hull_meV_per_atom": 69, "magnetic_order": "none"}, "run_times": {"this_property": ["Our DFT code, r²SCAN single point with Bader charges (9 atoms, 539 k-points): 25 s on 4 vCPUs (AMD EPYC)."]}}